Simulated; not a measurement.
{"formula": "Nb5Ge3", "space_group": "I4/mcm", "property": "relaxed structure and ground state", "method": {"name": "rVV10", "program": "VASP 6.6.1", "in_general": "The crystal is relaxed with density functional theory in VASP, a plane-wave PAW code, using rVV10, a nonlocal van der Waals functional, with spin. DFT starts from a learned potential's guess (PET-MAD or PET-OMat) where that lies near the starting structure, and from the starting structure too where the guess goes far. A few collinear magnetic orders are tried wherever a moment survives, and the relaxation keeps the starting symmetry unless such an order lowers it. All this is at 0 K, for perfectly ordered crystals, without zero-point energy, spin–orbit coupling or a Hubbard U. VASP gives the energies, forces and stresses, and our own optimiser moves the atoms and the cell, with the stress corrected for the finite cutoff."}, "values": {"volume_Å3_per_atom": 17.19, "density_g_per_cm3": 8.24, "formation_energy_eV_per_atom": -0.413, "band_gap_eV": 0.0, "magnetic_order": "none"}, "structure": {"cell": {"a": 10.279, "c": 5.206}, "sites": [["Nb", "4b", 0, 0.5, 0.25], ["Nb", "16k", 0.0755, 0.2227, 0], ["Ge", "4a", 0, 0, 0.25], ["Ge", "8h", 0.1659, 0.6659, 0]], "relaxed_in": "rVV10", "starting_structure": "a calculated one from the Materials Project", "before_relaxation": {"space_group": "I4/mcm", "cell": {"a": 10.213, "c": 5.162}, "sites": [["Nb", "4b", 0, 0.5, 0.25], ["Nb", "16k", 0.0757, 0.2223, 0], ["Ge", "4a", 0, 0, 0.25], ["Ge", "8h", 0.1652, 0.6652, 0]]}}, "notes_on_the_results": {"notes": ["Relaxed Nb₅Ge₃: space group I4/mcm, 16 atoms in the primitive cell, 17.19 Å³ per atom, 8.24 g/cm³", "Neighbours: Nb1 has 10 Nb (2 at 2.60 and 8 at 3.23 Å) and 4 Ge at 2.74 Å. Nb2 has 6 Ge at 2.72 to 2.99 Å and 9 Nb at 2.93 to 3.42 Å. Ge1 has 2 Ge at 2.60 Å and 8 Nb at 2.74 Å. Ge2 has 10 Nb at 2.72 to 2.99 Å.", "Formation energy: −0.413 eV per atom, from bcc Nb (space group Im-3m) and Ge (space group Fd-3m).", "Magnetism: no moments. No lower state came from starting with parallel spins.", "Band gap (rVV10): none, so it is a metal. The density of states at the Fermi level, averaged over about 0.1 eV, is 0.50 per eV per atom."]}, "run_times": {"this_calculation": ["VASP, rVV10 single point, 4 runs (16 atoms): from 60 s (24 k-points, spin-polarised, light settings) to 3.1 min (160 k-points) on 32 vCPUs, summing to 8.8 min.", "The learned potential PET-OMat, finite-difference Hessian to precondition DFT's relaxation, 2 runs (16 atoms): 10 to 12 s each on 4 vCPUs (AMD EPYC).", "VASP, rVV10 relaxation, 2 runs (16 atoms, 3 steps): 6.1 min (81 k-points) and 9.6 min (160 k-points) on 32 vCPUs (AMD EPYC).", "VASP, rVV10 single point with band energies (16 atoms, 160 k-points, bands at 67 k-points): 5.5 min on 32 vCPUs (Intel Xeon).", "Together these used 16 vCPU-hours."]}}